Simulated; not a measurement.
{"formula": "V2C", "space_group": "Pbcn", "property": "sound speeds, the Debye temperature, and rough estimates of the thermal conductivity", "method": {"name": "Christoffel's equation for sound, starting from the crystal as relaxed in revPBE+D3", "program": "dft", "run_in": "revPBE+D3", "by_quantity": ["Debye temperature, longitudinal speed of sound, transverse speed of sound: revPBE+D3, from the elastic constants"], "in_general": "The elastic constants, from strained cells in the ground state's own method, give the speeds and the Debye temperature. Cahill's model gives the conductivity of a glass, and Slack's formula a rough one for the crystal, with no scattering calculated and the anharmonicity guessed from Poisson's ratio. In our test on 51 measured crystals, with r²SCAN's elastic constants, Slack's was typically off by a factor of 2.6, either way. The ground state's own program gives the stresses. Our own scripts fit the elastic constants to them, and apply the published formulas."}, "values": {"longitudinal_sound_speed_of_a_polycrystal_in_km/s": 8.62, "shear_sound_speed_of_a_polycrystal_in_km/s": 4.73, "Debye_mean_of_the_sound_speeds_in_km/s": 5.27, "highest_sound_speed_in_any_direction_in_km/s": 8.87, "lowest_sound_speed_in_any_direction_in_km/s": 4.32, "acoustic_impedance_of_a_polycrystal_in_MRayl": 52.2, "Debye_temperature_from_the_elastic_constants_in_K": 719, "least_lattice_thermal_conductivity_at_300_K_by_Cahill's_model_in_W/(m_K)": 1.51, "lattice_thermal_conductivity_at_300_K_by_Slack's_formula_in_W/(m_K)": null}, "structure": {"cell": {"a": 4.466, "b": 5.653, "c": 4.945}, "sites": [["V", "8d", 0.2421, 0.1178, 0.0759], ["C", "4c", 0, 0.3747, 0.25]], "relaxed_in": "revPBE+D3", "starting_structure": "a measured one from the Crystallography Open Database"}, "notes_on_the_results": {"notes": ["Sound, from the elastic constants by the DFT code's revPBE+D3: in a polycrystal 8.62 km/s lengthwise and 4.73 in shear, from a bulk modulus of 269 GPa, a shear modulus of 136 GPa and a density of 6.06 g/cm³. Its acoustic impedance is 52.2 MRayl.", "The three waves' speeds in km/s are 8.69, 5.05 and 4.81 along a; 8.32, 5.05 and 4.61 along b; 8.68, 4.81 and 4.61 along c. Over all directions they range from 4.32 to 8.87.", "Debye temperature: 719 K, from a mean speed of 5.27 km/s, which is over the single crystal's directions and weights the slowest waves most.", "Cahill's model gives 1.51 W/(m K) at 300 K for the conductivity that its lattice would have as a glass, which is roughly the least that it could have.", "In revPBE+D3 it is a metal, whose electrons carry and scatter heat, so Slack's estimate is left out."]}, "run_times": {"this_calculation": ["revPBE+D3 relaxation in a fixed cell for the elastic constants, 6 runs (12 atoms, 2,520 k-points): from 57 s (4 steps) to 4.5 min (5 steps) on 16 vCPUs, summing to 12 min."]}}